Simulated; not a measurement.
{"formula": "NiPS", "space_group": "P2_13", "property": "band gap", "method": {"name": "HSE06, without phonons or spin–orbit coupling", "program": "dft"}, "notes": ["HSE06 exaggerates a metal's splitting of the spins, and can make a half-metal of one that really has no such gap, or no moments.", "The calculation keeps the crystal's symmetry, so it could miss a gap that needs orbitals or charges to order, or atoms to pair.", "The remaining notes are on the crystal's structure and ground state.", "A real form can lie above another if it is made at high pressure or temperature. DFT can also misrank two forms, as r²SCAN puts rutile above anatase, and hcp Co above bcc."], "caution": "Some of these results are doubtful; see the notes after them.", "structure": {"cell": {"a": 5.54}, "sites": [["Ni", "4a", 0.0056, 0.0056, 0.0056], ["P", "4a", 0.6111, 0.6111, 0.6111], ["S", "4a", 0.3887, 0.3887, 0.3887]], "relaxed_in": "r²SCAN", "starting_structure": "a measured one from the Crystallography Open Database"}, "values": {"band_gap_eV": 0.0, "gap_of_one_spin_eV": 2.42, "sizes_of_the_largest_moments_within_atomic_spheres_μB": {"Ni": 1.02}}, "ground_state": {"method": "r²SCAN", "program": "dft", "energy_above_hull_meV_per_atom": 32, "band_gap_eV": 0.0, "magnetic_order": "ferromagnetic", "kind_of_order_is_decided_in_this_method": false}, "notes_on_the_results": {"notes": ["It is a half-metal in HSE06: the minority spin has a gap of 2.42 eV, with the Fermi level about 1.9 eV above the gap's lower edge.", "In r²SCAN it isn't a half-metal.", "HSE06's run for the gap ends with other moments than the ground state's: the net moment per formula unit goes from 0.53 to 1.00 μB.", "The remaining notes are on the crystal's structure and ground state.", "The crystal lies 32 meV per atom above another structure of this formula, one built by analogy with a form of PdPS, in space group Pbcn.", "The magnetic order is undecided, since the lowest states are too close to rank with confidence. DFT often gives a metal weak moments that the real one lacks, so this one's may not be real."], "on_the_method": {"known_error": "In our tests HSE06 and r²SCAN disagreed on which magnets are half-metals, as on Co₂MnSi and Co₂FeSi, and we have no test of one spin's gap against measurement."}}, "run_times": {"this_property": ["HSE06 single point with band energies, 3 runs (12 atoms, 5×5×5 k-mesh, spin-polarised): from 3.2 min (bands at 1 k-point) to 5.0 min (bands at 5 k-points) on 16 vCPUs (AMD EPYC), summing to 13 min.", "PBEsol+U single point, 5 runs (12 atoms, 3×3×3 k-mesh, spin-polarised): 3 to 4 s each on 4 vCPUs (AMD EPYC), summing to 16 s.", "PBEsol+U search for the lowest filling of the orbitals (12 atoms, 3×3×3 k-mesh, spin-polarised, light settings): 6 s on 4 vCPUs (AMD EPYC).", "Together these used 3.4 vCPU-hours."]}}